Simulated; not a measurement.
{"formula": "KTeO2Br", "space_group": "P2_1/m", "property": "relaxed structure and formation energy", "method": {"name": "r²SCAN", "program": "our DFT code", "known_error": "On oxides and halides in our tests, it missed measured formation enthalpies by 0.07 eV per atom and volumes by 1% on average. Its competing phases and elements may have used any of our builds. Put on one zero, their energies agreed within 0.13 meV per atom in nine of ten, but about one magnetic run in fifty ended in another state."}, "notes": ["A learned potential took the relaxation's first steps, and DFT finished it. No distortion of lower symmetry was looked for, except any that an order of spins or orbitals brings, so the crystal may be unstable against one.", "The values with spin–orbit coupling rest on a further run, with no atom moved. All the others leave it out. In our tests on six compounds, our DFT code and VASP differed by 0.01 eV per atom on average in the coupling's effect on the formation energy.", "The hull is built from a list of measured and predicted phases of these elements, in the same method. Most of those were relaxed by a learned potential and then loosely by DFT, which in a few left the potential's cell as it was.", "A label such as O1 counts that element's sites, in the structure's order.", "The formation energy is relative to bcc K, trigonal Te, solid Br₂ and O₂ molecules.", "Our list of phases has no other structure of this formula, so none was compared.", "The gap in r²SCAN is typically 20 to 30% too narrow, by our tests.", "With spin–orbit coupling a gap in r²SCAN is usually too narrow, so it needn't be nearer the real one than the gap without."], "structure": {"cell": {"a": 7.172, "b": 4.147, "c": 7.912, "beta": 99.08}, "sites": [["K", "2e", 0.207, 0.25, 0.4183], ["Te", "2e", 0.1532, 0.25, 0.9184], ["Br", "2e", 0.5221, 0.25, 0.7591], ["O", "2e", 0.0279, 0.25, 0.701], ["O", "2e", 0.933, 0.25, 0.0537]], "relaxed_in": "r²SCAN", "before_relaxation": {"source": "a calculated one from the Alexandria database", "space_group": "P2_1/m", "cell": {"a": 7.276, "b": 4.208, "c": 8.061, "beta": 97.79}, "sites": [["K", "2e", 0.2106, 0.25, 0.417], ["Te", "2e", 0.1494, 0.25, 0.9125], ["Br", "2e", 0.5127, 0.25, 0.7566], ["O", "2e", 0.0234, 0.25, 0.6991], ["O", "2e", 0.9303, 0.25, 0.0535]]}}, "values": {"formation_energy_eV_per_atom": -1.347, "energy_above_hull_meV_per_atom": 82, "cohesive_energy_eV_per_atom": 3.37, "band_gap_eV": 2.9, "gap_is_direct": false, "least_direct_gap_eV": 3.2, "density_g_per_cm3": 3.98, "volume_Å3_per_atom": 23.24, "magnetic_order": "none", "formation_energy_with_spin_orbit_eV_per_atom": -1.335, "band_gap_with_spin_orbit_eV": 2.76, "least_direct_gap_with_spin_orbit_eV": 3.07, "dimensions_of_bonding": 3, "is_polar": false, "nearest_neighbours_Å": {"Te–O": 1.81, "K–O": 2.74, "Te–Br": 3.1}, "neighbours": {"K": "4 O (2 at 2.74, 1 at 2.75 and 1 at 3.22 Å) and 3 Br (1 at 3.23 and 2 at 3.30 Å)", "Te": "4 O (1 at 1.81, 1 at 2.04 and 2 at 2.18 Å) and 1 Br at 3.10 Å", "Br": "1 Te at 3.10 Å and 3 K (1 at 3.23 and 2 at 3.30 Å)", "O1": "1 Te at 1.81 Å and 3 K (2 at 2.74 and 1 at 2.75 Å)", "O2": "3 Te (1 at 2.04 and 2 at 2.18 Å) and 1 K at 3.22 Å"}, "shortest_distances_of_other_pairs_Å": {"K–K": 4.0}, "lowest_mixture_of_other_formulas": [{"formula": "TeO2", "space_group": "P4_32_12", "share_of_atoms": 0.6, "formation_energy_eV_per_atom": -1.056, "structure_is_from": "the Materials Project"}, {"formula": "KBr", "space_group": "Fm-3m", "share_of_atoms": 0.4, "formation_energy_eV_per_atom": -1.988, "structure_is_from": "the Materials Project"}], "energy_above_that_mixture_meV_per_atom": 82}, "notes_on_the_results": {"notes": ["Through its 1 Br and 4 O, Te shares edges with 2 Te, and corners with 2 Te (Te–O–Te 143°). That count leaves out K.", "No moments survive from a start with parallel spins.", "The band gap is indirect, from Γ to a point near k = (0.01, 0.36, −0.46). The least direct gap lies at a point near k = (0.05, 0.35, −0.04). Here k is in the reciprocal axes of the conventional cell."]}, "run_times": {"relaxation_and_ground_state": ["The learned potential PET-MAD, first guess at the structure, which DFT may not use (10 atoms): 10 s on 4 vCPUs (AMD EPYC).", "Our DFT code, r²SCAN single point, 3 runs (10 atoms): from 8 s (32 k-points) to 25 s (168 k-points) on 4 vCPUs (Intel Xeon), summing to 49 s.", "Our DFT code, r²SCAN relaxation (10 atoms, 48 k-points, 6 steps): 18 s on 4 vCPUs (Intel Xeon).", "Our DFT code, r²SCAN single point with band energies (10 atoms, 48 k-points, bands at 103 k-points): 10 s on 16 vCPUs (Intel Xeon).", "Our DFT code, r²SCAN single point with band energies, 3 runs (10 atoms, 48 k-points): from 15 s (bands at 30 k-points) to 26 s (bands at 75 k-points) on 4 vCPUs (Intel Xeon), summing to 60 s.", "Our DFT code, r²SCAN+SOC single point with band energies, 2 runs (10 atoms, 32 k-points): 10 s (bands at 16 k-points) and 15 s (with a search for the band edges over many further k-points) on 16 vCPUs (Intel Xeon).", "Together these used 18 vCPU-minutes."]}}